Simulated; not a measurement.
{"material": "Cmcm ScGe(010) on P4/mmm MnIr(110)", "family": "joints between two conductors", "design": {"substrate": "MnIr", "film": "ScGe", "fit": 1}, "method": "One abrupt interface between two stoichiometric slabs in vacuum, at 0 K, with the film strained to the substrate. Indices are on the axes of each space group's standard setting. Each crystal was relaxed beforehand in r²SCAN+rVV10 in VASP. The learned potential PET-MAD ranked its faces and endings, and with D3 chose the arrangement, and but for magnetic metals and some other magnets set the film's thinning and inner displacements and each slab's far face, which DFT holds as they are. r²SCAN+rVV10 in our DFT code (PAW, 480 eV, dipole correction) relaxed up to 6 Å on each side of the interface, and the same atoms of each slab alone, for up to three pairs of endings. The values are those of the pair with the highest work of separation less the cost of its two cuts, which is the potential's less what the bare slabs gain in DFT.", "check_against_measurements": {"summary": "The works were compared with published values for 30 pairs. The 6 pairs of solid elements, whose values rest on estimated surface energies, were 0.27 J/m² off (root mean square), but the 24 of a metal on a carbide, nitride or boride, mostly measured as liquid drops and then raised by 28% (the median by which the solid metals' calculated surface energies exceed their liquids' measured surface tensions), were 1.3 J/m² too high on average, and their differences hardly beat predicting none (1.15 against 1.26 J/m²). The work functions of 41 faces, nearly all of elements, were 0.31 eV off, and 0.11 eV too low on average. Works between other compounds, and the distance, are unchecked. About a fifth of the library was added after this comparison: most of its magnets, ordered alloys and semimetals, every crystal of over 24 atoms, and those with Pr, Nd or a noble gas.", "properties": {"work of separation": {"bar": "missed, with an error in a change of 1.18 J/m², against a bar of 0.45 and 1.44 for predicting no change", "least_change_taken_as_resolved": "1.45 J/m²"}, "contact potential": {"bar": "missed, with an error in a change of 0.41 eV, against a bar of 0.30 and 0.82 for predicting no change", "least_change_taken_as_resolved": "0.45 eV"}}}, "warnings": ["r²SCAN often makes a magnetic metal's moments too large, as it may MnIr's.", "Nothing tests how far the two crystals would react in time, or whether this interface could be grown. Other faces, endings or oxygen contents can give very different values."], "substrate": {"formula": "MnIr", "space_group": "P4/mmm", "lattice_lengths_A": [2.728, 2.728, 3.598], "face": "(110)", "cells_in_the_ending": 1, "outer_planes_before_relaxing": "MnIr, MnIr at 1.9 Å", "on_the_relaxed_bare_face": "each element's outermost atom lies at a depth of 0.0 Å for Mn and 0.1 Å for Ir", "bare_work_function_eV": 4.86}, "film": {"formula": "ScGe", "space_group": "Cmcm", "lattice_lengths_A": [4.009, 10.064, 3.758], "face": "(010)", "cells_in_the_ending": 1, "outer_planes_before_relaxing": "Sc, Ge at 0.5 Å, Ge at 2.3 Å, Sc at 2.7 Å", "on_the_relaxed_bare_face": "each element's outermost atom lies at a depth of 0.0 Å for Sc and 0.3 Å for Ge", "note": "The lattice lengths are the unstrained crystal's, and the bare levels the strained film's.", "bare_work_function_eV": 2.7}, "fit": "1 cell of ScGe(010) on 1 of MnIr(110), with [001] along [001], in 13.9 Å² and 24 atoms; the film is strained by −3.8% and −4.3% in the plane and +1.5% along its normal", "values": {"work_of_separation_J_per_m2": 3.77, "shortest_distance_across_A": 2.52, "contact_potential_eV": -2.17}, "standard_errors": {}, "definitions": {"work_of_separation_J_per_m2": "The energy to part the interface into two relaxed slabs, with the film still strained.", "shortest_distance_across_A": "The shortest distance between an atom of the substrate and one of the film.", "contact_potential_eV": "The film's work function less the substrate's, on the bare faces that join."}, "search": ["the learned potential PET-MAD, with D3's dispersion, relaxed 32 placings, and has a work of separation of 4.22 J/m² for this one", "MnIr ends, before relaxing and in one cell of its face, in MnIr, MnIr at 1.9 Å", "ScGe ends, before relaxing and in one cell of its face, in Sc, Ge at 0.5 Å, Ge at 2.3 Å, Sc at 2.7 Å", "MnIr's (110) is (100) on the fcc-like axes that are often used for it", "the potential has no spin, and was given V in place of Mn", "in the search, magnetic MnIr kept its bulk's structure throughout"], "other_endings": [], "bonding": "shortest distance across 2.52 Å (Ge–Ir, the film's atom first); contacts within 1.17 times their covalent radii and 0.7 Å of both atoms' shortest: Ge–Ir 14.4 per nm² at 2.52 Å, Ge–Mn 14.4 per nm² at 2.67 Å, Sc–Mn 14.4 per nm² at 3.00 Å, Sc–Ir 14.4 per nm² at 3.01–3.02 Å", "magnetism": ["bulk MnIr is antiferromagnetic, with 3.4 µB on Mn, which came lowest from 6 collinear starts in VASP's r²SCAN before it was relaxed, by 252 meV for each magnetic atom; longer and non-collinear orders weren't tried, and the real crystal's may differ", "in our DFT code's spheres, which differ from VASP's, its magnetic atoms nearest the interface have 3.5 µB on Mn, against 3.9 µB on Mn at the bare face; inside the slab they have 3.4 µB on Mn", "MnIr's cells are counted as magnetic ones, and its slab's moments needn't cancel", "with spins started as in the bulk, the joined cell has 0.3 µB, and its parts 0.1"], "moments_of_the_structures_atoms_bohr_magnetons": [0.09, -3.86, 3.51, 0.11, 0.02, -3.36, 3.41, -0.04, -0.06, -3.42, 3.46, 0.05, -0.0, -0.0, -0.0, -0.0, -0.0, 0.0, -0.0, 0.01, 0.08, -0.02, -0.05, 0.09], "structure": {"cell_A": [[3.598, 0.0, 0.0], [0.0, 3.858, 0.0], [0.0, 0.0, 38.4]], "symbols": "Ir Mn Mn Ir Ir Mn Mn Ir Ir Mn Mn Ir Sc Ge Ge Sc Sc Ge Ge Sc Sc Ge Ge Sc", "substrate_atoms": 12, "positions_from_the_learned_potential_A": [[1.8, 0.0, 6.84], [0.0, 1.93, 6.84], [0.0, 0.0, 8.77], [1.8, 1.93, 8.77], [1.8, 0.0, 10.69], [0.0, 1.93, 10.69], [0.0, 0.0, 12.62], [1.8, 1.93, 12.62], [1.8, 0.0, 14.55], [0.0, 1.93, 14.55], [0.0, 0.0, 16.48], [1.8, 1.93, 16.48], [3.59, 3.85, 31.56], [1.79, 1.92, 31.25], [3.59, 1.92, 29.36], [1.79, 3.85, 28.85], [3.59, 1.92, 26.61], [1.79, 3.85, 26.09], [3.59, 3.85, 24.28], [1.79, 1.92, 23.76], [3.6, 3.85, 21.51], [1.8, 1.92, 20.94], [0.0, 1.93, 18.31], [1.8, 3.86, 18.81]], "relaxed_positions_A": [[1.8, 0.0, 6.84], [0.0, 1.93, 6.84], [0.0, 0.0, 8.77], [1.8, 1.93, 8.77], [1.8, 0.0, 10.69], [0.0, 1.93, 10.69], [-0.0, 0.0, 12.62], [1.8, 1.93, 12.62], [1.8, 0.0, 14.57], [-0.0, 1.93, 14.54], [-0.0, 0.0, 16.44], [1.8, 1.93, 16.52], [3.59, 3.86, 31.58], [1.79, 1.93, 31.27], [3.59, 1.92, 29.38], [1.79, 3.85, 28.87], [3.6, 1.92, 26.62], [1.8, 3.85, 26.1], [3.6, 3.85, 24.29], [1.8, 1.92, 23.77], [3.6, 3.85, 21.52], [1.8, 1.92, 20.97], [-0.0, 1.93, 18.29], [1.8, 3.86, 18.84]], "largest_force_eV_per_A": 0.032}, "run_times": ["structure search with the learned potential PET-MAD and D3 (24 atoms): 79 s on 16 vCPUs (AMD EPYC).", "r²SCAN+rVV10 relaxation of a slab in our DFT code, 3 runs (12 to 24 atoms): 14 to 97 s each on 16 vCPUs (AMD EPYC).", "r²SCAN+rVV10 single point of a slab in our DFT code, 3 runs (12 to 24 atoms): 11 to 67 s each on 16 vCPUs (AMD EPYC)."]}